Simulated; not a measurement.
{"formula": "MgMnTeO6", "space_group": "P-31c", "property": "band gap and magnetic moments under pressure", "method": {"name": "r²SCAN+U (U = 1.7 eV on Mn), from cells of slightly less and more volume with the shape and atoms relaxed, at 0 K", "program": "dft", "known_error": "In our tests of r²SCAN on nine mostly stiff crystals without moments, the gap's dE/d ln V was on average 1.0 eV from the measured one and its dE/dP 7 meV per GPa, though a soft crystal's error per GPa can be many times that, and those tests say nothing of a magnet's slopes."}, "notes": ["The slopes leave out spin–orbit coupling, which can change them.", "The remaining notes are on the crystal's structure and ground state.", "In our tests on oxides, the gap in r²SCAN with a U missed measured ones by 0.5 eV on average, and was about as often too wide as too narrow.", "r²SCAN+U can choose the wrong magnetic order, or give one to a crystal that really has none."], "values": {"gap_slope_with_pressure_meV_per_GPa": 12.1, "gap_slope_with_log_volume_eV": -1.53, "least_direct_gap_slope_with_log_volume_eV": -1.5, "log_moment_slope_with_log_volume": 0.26, "hydrostatic_bulk_modulus_GPa": 126}, "structure": {"cell": {"a": 4.971, "c": 9.061}, "sites": [["Mg", "2b", 0, 0, 0], ["Mn", "2c", "1/3", "2/3", 0.25], ["Te", "2d", "2/3", "1/3", 0.25], ["O", "12i", 0.0038, 0.3579, 0.1351]], "relaxed_in": "r²SCAN+U (U = 1.7 eV on Mn)", "starting_structure": "a calculated one from the Alexandria database"}, "ground_state": {"method": "r²SCAN+U", "program": "dft", "energy_above_hull_meV_per_atom": 0, "band_gap_eV": 2.7, "band_gap_with_spin_orbit_eV": 2.69, "magnetic_order": "antiferromagnetic"}, "notes_on_the_results": {"notes": ["With 2% less and more volume (steps of 0.02 in ln V), and the shape and atoms relaxed, in the same magnetic order, the pressure changes by +2.66 and −2.40 GPa, which is a bulk modulus of 126 GPa. Each 1% of volume changes a by 0.20% and c by 0.60%.", "The r²SCAN+U gap changes by +30 meV when squeezed and by −31 meV when stretched, so dE/d ln V is −1.53 eV and dE/dP is 12.1 meV per GPa.", "The least direct gap changes by +29 meV when squeezed and by −31 meV when stretched, so its dE/d ln V is −1.50 eV and its dE/dP is 11.9 meV per GPa.", "The integral of the spin density's size, which is 0.38 μB per atom, changes by −0.51% when squeezed and by +0.51% when stretched, so d ln m/d ln V is 0.26."]}, "run_times": {"this_property": ["r²SCAN+U relaxation in a fixed cell, 7 runs (36 atoms, 96 k-points, spin-polarised): from 36 s (1 step) to 2.0 min (5 steps) on 16 vCPUs, summing to 7.2 min.", "r²SCAN+U single point with band energies, 3 runs (36 atoms, 96 k-points, bands at 57 k-points, spin-polarised): 46 to 50 s each on 16 vCPUs (AMD EPYC), summing to 2.4 min.", "Together these used 2.6 vCPU-hours."]}}